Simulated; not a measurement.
{"formula": "Ba2Pt4AgSn3", "space_group": "P-4m2", "property": "orbital make-up of the electronic states", "method": {"name": "r²SCAN, with Löwdin's projections of the states", "program": "our DFT code", "known_error": "In our tests on 61 crystals, our DFT code and VASP agreed within 0.05 eV on a centre and 1 point on a share nine times in ten, but another choice of orbitals often changes a share by 10 to 60% of itself, and typically moves a centre by 0.1 eV, or by 0.3 for an early metal's d and 0.7 for a metal's p."}, "notes": ["Our DFT code projects the states on free atoms' orbitals, made orthogonal by Löwdin's method, and our own script averages over energy, so counts and shares are approximate.", "A shell's centre is the mean energy of the middle 80% of its filled states, over all its element's atoms, and its marks are the means around their 10% and 90% points. Its count includes its share of the bonds, so a formally empty shell has one too.", "Energies are from the Fermi level, and states are counted down to −12 eV, or −17 for Ba 5p, Sn 5s and Sn 5p. A shell may have gaps between its marks, so its centre is a mean and needn't be a level. Weight in a distant band can pull a mark far out, and the centre too.", "Densities of states are of both spins, and are converged to about 5%, except beside narrow peaks and in dips. Those at the Fermi level are averaged over about 0.1 eV, so beside a steep edge they take in its tail.", "The rest of the states lies in shells that aren't named, such as most elements' outer s, or in no orbital, as between the atoms. Most metals' empty p shells aren't projected on, so their neighbours' counts and shares take in part of that weight.", "The empty d shell of Ba is projected on for the shares, and not for the counts.", "The d shell of Ba is wide enough to take in part of the neighbours' states, so its weight at the Fermi level can be too high.", "These states are calculated without spin–orbit coupling, which would split Ba 5p, Pt 5d and Sn 5p."], "structure": {"cell": {"a": 4.722, "c": 10.752}, "sites": [["Ba", "2g", 0, 0.5, 0.2522], ["Pt", "1a", 0, 0, 0], ["Pt", "1b", 0.5, 0.5, 0], ["Pt", "2g", 0, 0.5, 0.632], ["Ag", "1c", 0.5, 0.5, 0.5], ["Sn", "1d", 0, 0, 0.5], ["Sn", "2g", 0, 0.5, 0.8804]], "relaxed_in": "r²SCAN", "starting_structure": "a calculated one from the Alexandria database"}, "values": {"filled_shells": {"Ba 5p": {"electrons_per_atom": 6.0, "centre_eV": -13.41, "lower_mark_eV": -13.5, "upper_mark_eV": -12.7}, "Pt 5d": {"electrons_per_atom": 9.2, "centre_eV": -3.03, "lower_mark_eV": -4.6, "upper_mark_eV": -1.7}, "Ag 4d": {"electrons_per_atom": 9.9, "centre_eV": -4.53, "lower_mark_eV": -5.2, "upper_mark_eV": -2.4}, "Sn 5s": {"electrons_per_atom": 1.6, "centre_eV": -7.61, "lower_mark_eV": -9.1, "upper_mark_eV": -1.9}, "Sn 5p": {"electrons_per_atom": 2.9, "centre_eV": -3.19, "lower_mark_eV": -5.8, "upper_mark_eV": -0.4}}, "states_at_the_fermi_level_per_eV_per_atom": 0.49, "mean_states_per_eV_per_atom_in_ranges_from_the_fermi_level": {"−1.5 to 0 eV": 0.48, "−0.3 to 0 eV": 0.51, "0 to 0.3 eV": 0.51, "0 to 1.5 eV": 0.43}, "shares_at_the_fermi_level_percent": {"Sn 5p": 38, "Pt 5d": 25, "Ba 5d": 20, "Sn 5s": 3, "Ag 4d": 1, "the rest": 13}, "states_at_the_fermi_level_per_eV_per_atom_of_its_element": {"Ba 5d": 0.48, "Pt 5d": 0.3, "Ag 4d": 0.063, "Sn 5s": 0.055, "Sn 5p": 0.62}}, "ground_state": {"method": "r²SCAN", "program": "our DFT code", "energy_above_hull_meV_per_atom": 38, "magnetic_order": "none"}, "notes_on_the_results": {"notes": ["Within 1.5 eV of the Fermi level the density of states, per eV and atom and averaged over about 0.1 eV, is highest (0.59) at −1.35 eV. Within 1.5 eV of the Fermi level it is lowest (0.34) at +1.25 eV."]}, "run_times": {"this_property": ["Our DFT code, r²SCAN single point with density of states, 2 runs (10 atoms, 256 k-points, 1,176-point k-mesh for the density of states): 45 s each on 16 vCPUs (AMD EPYC).", "Of these, the runs added for the analysis of the shells (methods run: r²SCAN) used 12 vCPU-minutes.", "Of these, the runs added for the analysis of the Fermi level (methods run: r²SCAN) used 12 vCPU-minutes.", "A calculation may also rest on runs that weren't added for it."]}}